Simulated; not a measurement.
{"formula": "BaEuMgAs2", "space_group": "Cmc2_1", "property": "band gap", "method": {"name": "HSE06, without phonons or spin–orbit coupling", "program": "our DFT code", "known_error": "In our tests on three rock-salt chalcogenides of divalent europium, HSE06's gap was 1 to 1.5 eV narrower than the measured one, and we have no test on its other compounds."}, "notes": ["The least direct gap is taken within one spin.", "With divalent europium this gap depends on the code: VASP's is usually about 0.3 eV narrower than our DFT code's.", "HSE06's band edges were sought on its k-mesh, at points where the ground state's bands lie at or near their edges, and where its own levels pointed to a narrower gap. So a place that symmetry doesn't fix is usually taken from those bands, and is only rough.", "HSE06 with spin–orbit coupling isn't set up here for magnets.", "Coordinates of k are in the reciprocal axes of the conventional cell.", "The remaining notes are on the crystal's structure and ground state.", "r²SCAN can make the volume of a compound of divalent Eu 5% too small."], "caution": "The crystal's structure or ground state is in some doubt; see the notes after the results.", "structure": {"cell": {"a": 4.501, "b": 17.629, "c": 7.308}, "sites": [["Ba", "4a", 0, 0.2005, 0], ["Eu", "4a", 0, 0.0288, 0.3019], ["Mg", "4a", 0, 0.407, 0.1425], ["As", "4a", 0, 0.1634, 0.5527], ["As", "4a", 0, 0.4446, 0.5096]], "relaxed_in": "r²SCAN+rVV10", "starting_structure": "a calculated one, made by putting other elements into a structure from the Materials Project or the Crystallography Open Database and relaxing it with the learned potential PET-OMat"}, "values": {"band_gap_eV": 0.59, "gap_type": "indirect", "valence_top_at": "near k = (0.07, 0, 0)", "conduction_bottom_at": "zone-boundary point k = (0, 1, 0)", "least_direct_gap_eV": 0.76, "least_direct_gap_at": "zone-boundary point k = (0, 1, 0)", "band_gap_with_spin_orbit_eV": null}, "ground_state": {"method": "r²SCAN+rVV10", "program": "our DFT code", "energy_above_hull_meV_per_atom": 0, "band_gap_eV": 0.0, "magnetic_order": "ferromagnetic", "kind_of_order_is_decided_in_this_method": false}, "notes_on_the_results": {"notes": ["Both edges belong to the majority spin.", "The structure was relaxed as a metal's, since r²SCAN+rVV10 leaves it no gap.", "The remaining notes are on the crystal's structure and ground state.", "The magnetic order is undecided, since the lowest states are too close to rank with confidence.", "r²SCAN puts europium's filled 4f states too high, which often closes a gap, and then makes its magnetic order unreliable. In that functional the crystal's electrons nearly fill whole bands, so the real one may well be a semiconductor.", "r²SCAN+rVV10 can choose the wrong magnetic order in a metal."]}, "run_times": {"this_property": ["Our DFT code, HSE06 single point with band energies, 2 runs (10 atoms, 48 k-points, spin-polarised): 55 s (bands at 4 k-points) and 72 s (bands at 3 k-points) on 16 vCPUs (AMD EPYC).", "Our DFT code, PBEsol+U single point (10 atoms, 10 k-points, spin-polarised): 23 s on 4 vCPUs (Intel Xeon).", "Our DFT code, HSE06 single point (10 atoms, 48 k-points, spin-polarised): 51 s on 16 vCPUs (AMD EPYC).", "Together these used 49 vCPU-minutes."]}}